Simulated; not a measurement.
{"formula": "Ca2RhCuIn", "space_group": "Imm2", "property": "surface energy and work function", "of": {"face": "(0 1 0)", "termination": "Ca, with RhCuIn at 1.78 Å beneath it as cut"}, "method": {"name": "r²SCAN on a slab", "program": "dft", "known_error": "In our r²SCAN tests, work functions were 0.2 eV too low on average and up to 0.7 (37 faces of 16 crystals), and five elements' mean surface energies within 21% of measurement; compounds' are untested."}, "notes": ["The surface stress is rough: in our test on one face of a metal, it went from 0.8 to 1.9 N/m with the mesh and the thickness.", "The cut breaks 16.1 Ca–Ca (3.69 Å), 16.1 Ca–In (3.45 Å), 8.1 Ca–Cu (3.07 Å) and 8.1 Ca–Rh (3.10 Å) bonds per nm², for the two new faces together.", "The slab is bare and stoichiometric. A learned potential (PET-OMat) chose its cut and starting positions, from which r²SCAN relaxed it. A reconstruction may have been missed, and no other thickness was tried."], "values": {"surface_energy_J_per_m2": 0.75, "work_function_eV": 2.23, "tensile_surface_stress_averaged_over_directions_N_per_m": 1.3, "outer_atoms_move_out_from_slab_middle_A": {"Ca": -0.15}}, "structure": {"cell": {"a": 4.376, "b": 8.879, "c": 5.675}, "sites": [["Ca", "4d", 0, 0.3, 0], ["Rh", "2a", 0, 0, 0.2782], ["Cu", "2a", 0, 0, 0.7299], ["In", "2b", 0, 0.5, 0.5069]], "relaxed_in": "r²SCAN", "starting_structure": "a calculated one from the Open Quantum Materials Database", "slab": {"atoms": 20, "thickness_A": 17.8, "surface_cell": {"a": 4.38, "b": 5.67, "gamma": 90.0}}}, "ground_state": {"method": "r²SCAN", "program": "dft", "energy_above_hull_meV_per_atom": 16, "magnetic_order": "none"}, "run_times": {"this_property": ["The learned potential PET-OMat, first guess at the structure, which DFT may not use (5 atoms): 7 s on 4 vCPUs (Intel Xeon).", "The learned potential PET-OMat, screening and relaxations of candidate slabs, 3 runs (at most 112 atoms): from 27 s (1 face) to 1.9 min (13 faces) on 16 vCPUs (Intel Xeon), summing to 3.0 min.", "r²SCAN relaxation in a fixed cell, 5 runs (cell with vacuum): from 53 s (40 atoms, 28 k-points, 4 steps) to 1.9 min (15 atoms, 81 k-points, 5 steps) on 16 vCPUs, summing to 5.6 min.", "r²SCAN single point, 7 runs: from 26 s (20 atoms, 130 k-points, cell with vacuum) to 95 s (40 atoms, 60 k-points, cell with vacuum) on 16 vCPUs, summing to 6.7 min.", "r²SCAN single point, 2 runs (5 atoms): 62 s (1,700 k-points) and 2.8 min (1,950 k-points) on 4 vCPUs (Intel Xeon).", "Together these used 4.3 vCPU-hours.", "These runs were for 5 cuts of its faces together."]}}